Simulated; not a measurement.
{"formula": "Sr2SBr2", "space_group": "P-3m1", "property": "band gap", "method": {"name": "HSE06, without phonons or spin–orbit coupling, but for the values that name the coupling", "program": "dft", "known_error": "In our tests on crystals other than halides to which it gave 4 to 6 eV, HSE06 missed 14 measured band gaps by 0.4 eV on average, nearly always too narrow, and 28 edges of absorption by as much, either way."}, "values": {"band_gap_eV": 4.55, "gap_type": "indirect", "valence_top_at": "Γ", "conduction_bottom_at": "M", "least_direct_gap_eV": 5.0, "least_direct_gap_at": "M", "band_gap_with_spin_orbit_eV": 4.49}, "structure": {"cell": {"a": 4.389, "c": 9.689}, "sites": [["Sr", "2d", "1/3", "2/3", 0.1756], ["S", "1a", 0, 0, 0], ["Br", "2d", "1/3", "2/3", 0.6556]], "relaxed_in": "r²SCAN+rVV10", "starting_structure": "a calculated one from the Alexandria database"}, "ground_state": {"method": "r²SCAN+rVV10", "program": "dft", "energy_above_hull_meV_per_atom": 49, "band_gap_eV": 3.9, "magnetic_order": "none"}, "notes_on_the_results": {"notes": ["The gap with spin–orbit coupling is HSE06's, less the 0.06 eV that the coupling takes from the gap in r²SCAN on this structure.", "The remaining notes are on the crystal's structure and ground state.", "The crystal's relaxation began in space group C2/m with 5 atoms in the primitive cell, and ended within 0.03 Å of the higher symmetry of space group P-3m1."]}, "run_times": {"this_property": ["HSE06 single point with band energies (5 atoms, 30 k-points, bands at 4 k-points): 8 s on 16 vCPUs (AMD EPYC).", "r²SCAN single point, 2 runs (5 atoms): 5 s (243 k-points) and 9 s (72 k-points) on 4 vCPUs.", "r²SCAN single point with band energies, 2 runs (5 atoms, 72 k-points): 7 s (bands at 126 k-points) and 8 s (bands at 17 k-points) on 4 vCPUs (Intel Xeon).", "r²SCAN+SOC single point with band energies (5 atoms, 72 k-points, with a search for the band edges over many further k-points): 9 s on 16 vCPUs (Intel Xeon).", "Together these used 6.5 vCPU-minutes.", "Of these, the runs added for a study of the band edges with spin–orbit coupling (methods run: r²SCAN, r²SCAN+SOC) used 4.3 vCPU-minutes.", "A calculation may also rest on runs that weren't added for it."]}}